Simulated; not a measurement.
{"formula": "TaNb4Mo5", "space_group": "P4/mmm", "property": "surface energy and work function", "of": {"face": "(1 1 0)", "termination": "TaNb4Mo5, with TaNb4Mo5 at 2.28 Å beneath it as cut"}, "method": {"name": "r²SCAN on a slab", "program": "dft", "known_error": "In our r²SCAN tests, work functions were 0.2 eV too low on average and up to 0.7 (37 faces of 16 crystals), and five elements' mean surface energies within 21% of measurement; compounds' are untested."}, "notes": ["The surface stress is rough: in our test on one face of a metal, it went from 0.8 to 1.9 N/m with the mesh and the thickness.", "The slab is bare and stoichiometric. A learned potential (PET-OMat) chose its cut and starting positions, from which r²SCAN relaxed it. A reconstruction may have been missed, and no other thickness was tried.", "The values leave out spin–orbit coupling."], "values": {"surface_energy_J_per_m2": 2.78, "work_function_eV": 4.52, "tensile_surface_stress_averaged_over_directions_N_per_m": 3.9, "outer_atoms_move_out_from_slab_middle_A": {"Mo": -0.05, "Ta": -0.09, "Nb": -0.04}}, "structure": {"cell": {"a": 3.217, "c": 16.087}, "sites": [["Ta", "1a", 0, 0, 0], ["Nb", "2g", 0, 0, 0.1998], ["Nb", "2g", 0, 0, 0.4], ["Mo", "1d", 0.5, 0.5, 0.5], ["Mo", "2h", 0.5, 0.5, 0.1001], ["Mo", "2h", 0.5, 0.5, 0.3]], "relaxed_in": "r²SCAN", "starting_structure": "a calculated one from the Alexandria database", "slab": {"atoms": 50, "thickness_A": 11.4, "surface_cell": {"a": 4.55, "b": 16.09, "gamma": 90.0}}}, "ground_state": {"method": "r²SCAN", "program": "dft", "energy_above_hull_meV_per_atom": 2, "magnetic_order": "none"}, "notes_on_the_results": {"notes": ["The cut breaks 21.9 Nb–Mo (2.78 to 2.79 Å), 13.7 Mo–Mo (3.22 Å), 10.9 Nb–Nb (3.22 Å), 5.5 Ta–Mo (2.79 Å) and 2.7 Ta–Ta (3.22 Å) bonds per nm², for the two new faces together."]}, "run_times": {"this_property": ["The learned potential PET-OMat, first guess at the structure, which DFT may not use (10 atoms): 6 s on 4 vCPUs (Intel Xeon).", "The learned potential PET-OMat, screening and relaxations of candidate slabs, 4 runs (at most 112 atoms): from 31 s (1 face) to 2.8 min (15 faces) on 16 vCPUs, summing to 4.5 min.", "r²SCAN relaxation in a fixed cell, 4 runs (cell with vacuum): from 9 s (10 atoms, 144 k-points, 4 steps) to 1.8 min (20 atoms, 72 k-points, 5 steps) on 16 vCPUs, summing to 4.3 min.", "r²SCAN single point, 7 runs: from 11 s (10 atoms, 1,445 k-points) to 63 s (40 atoms, 68 k-points, cell with vacuum) on 16 vCPUs (AMD EPYC), summing to 3.3 min.", "r²SCAN single point (10 atoms, 289 k-points, cell with vacuum): 26 s on 4 vCPUs (Intel Xeon).", "Together these used 3.3 vCPU-hours.", "These runs were for 4 cuts of its faces together."]}}